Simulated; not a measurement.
{"material": "amorphous C₈₆Si₁₄ at 2.737 g/cm³", "family": "covalent amorphous films", "design": {"base": "C", "second": "Si", "second_percent": 14, "third": null, "third_percent": 0, "fourth": null, "fourth_percent": 0, "packing": 89}, "nominal_atomic_percent": {"C": 86.0, "Si": 14.0}, "method": "One cell of this glass, which learned potentials quenched from the melt and DFT then relaxed. One cell's values scatter about the glass's. Springs hindered gas molecules from forming while it was hot, and where there is Si they also hinder any O from bonding to C or H. The density is an input. So fast a quench leaves far more dangling bonds than a real film has, and the composition may really crystallise or unmix. VASP then calculated the cells in r²SCAN+rVV10 at one k-point, without spin. A cell counts as relaxed if no force is over 0.15 eV/Å. A learned potential proposes how the ions follow a strain or a field, and directions in which it slides are pinned. That can leave one cell's modulus a fifth too high. The moduli are Voigt's averages, an upper bound. Neighbours are counted within 0.4 Å of the sum of their covalent radii but not across four-membered rings, and their means are over the atoms other than hydrogen. The mean bond length averages each kind of bond's median, and leaves out bonds to hydrogen. The formation energy is from the elements' crystals and molecules, whose runs had their own cutoff and k-meshes, with no correction. The electrons' responses are plain r²SCAN's. The spectrum is of independent electrons on a finer mesh, with the empty bands raised by HSE06's shift. The index is at 633 nm, from ε∞ in a finite field, with that spectrum's dispersion. A defect's absorption can pull a cell's index below √ε∞.", "check_against_measurements": {"summary": "Against measurements on deposited films, at their measured densities, this method's mean error, and its root-mean-square error in a change, were: Young's modulus 15% high and 31% (9 cases, and 4 with no value); index 31% high and 76% (10 cases, and 7 with no value); dielectric constant κ 4% low and 23% (13 cases, and 1 with no value). Over amorphous materials of all sorts, they were 1% high and 2% for 50 bond lengths, and 1% high and 13% for 53 coordination numbers. The index did no better than predicting no change. No formation energy or thermal conductivity was compared.", "properties": {"Young's modulus": {"bar": "missed, with an error in a change of 31%, against a bar of 22% and 143% for predicting no change", "least_change_taken_as_resolved": "37%"}, "dielectric constant κ": {"bar": "missed, with an error in a change of 23%, against a bar of 15% and 40% for predicting no change", "least_change_taken_as_resolved": "27%"}, "mean bond length": {"bar": "missed, with an error in a change of 2.7% among films, against a bar of 2% and 22% for predicting no change", "least_change_taken_as_resolved": "4%"}, "mean coordination number": {"bar": "missed, with an error in a change of 13% (15% among films), against a bar of 10% and 69% for predicting no change", "least_change_taken_as_resolved": "17%"}}, "failed": {"refractive index": "an error in a change of 76%, against a bar of 3.5% and 18% for predicting no change"}}, "atoms_in_the_cell": {"C": 86, "Si": 14}, "density_g_per_cm3": 2.737, "youngs_modulus_gpa": 334.992, "mean_coordination": 3.36, "mean_bond_length_angstrom": 1.588, "formation_energy_ev_per_atom": 0.527, "pressure_gpa": 5.697, "bulk_modulus_gpa": 222.824, "shear_modulus_gpa": 134.057, "failures": [], "structure_from_the_learned_potential": {"cubic_cell_side_angstrom": 9.529, "positions_angstrom": {"C": [[1.776, 7.637, 3.042], [1.971, 1.894, 7.867], [7.767, 0.384, 7.722], [4.169, 3.553, 3.028], [5.945, 1.864, 2.995], [1.412, 1.229, 2.46], [9.075, 9.051, 7.619], [6.826, 2.98, 2.916], [2.24, 0.985, 3.579], [3.594, 8.073, 4.63], [6.185, 8.096, 7.067], [1.756, 8.329, 6.494], [9.504, 4.684, 1.017], [0.061, 8.406, 8.835], [4.936, 5.932, 5.257], [9.133, 2.894, 7.801], [5.331, 7.256, 2.024], [7.184, 8.298, 0.111], [1.814, 0.382, 4.793], [3.491, 1.532, 3.733], [0.022, 1.386, 2.54], [6.413, 5.572, 5.341], [2.328, 7.925, 7.805], [1.933, 4.45, 2.118], [9.095, 1.764, 1.216], [1.822, 1.603, 1.122], [4.529, 3.517, 4.667], [2.777, 9.049, 5.553], [0.774, 2.259, 8.526], [8.24, 4.731, 0.473], [4.433, 7.309, 5.478], [6.375, 4.116, 2.18], [4.659, 4.642, 0.769], [0.554, 4.768, 2.282], [5.939, 1.806, 5.705], [8.483, 5.151, 4.291], [8.81, 1.734, 3.709], [7.858, 1.593, 0.711], [4.994, 4.265, 2.073], [3.368, 7.655, 0.795], [7.439, 6.856, 3.225], [2.751, 5.073, 4.295], [6.784, 4.126, 5.428], [9.014, 1.31, 5.1], [4.67, 1.249, 5.718], [6.611, 9.047, 8.277], [0.792, 5.278, 8.354], [3.759, 7.771, 7.95], [5.834, 3.171, 5.289], [3.07, 1.322, 8.595], [1.047, 4.764, 0.059], [4.26, 1.421, 1.221], [6.465, 0.555, 3.195], [4.081, 0.093, 6.485], [2.261, 4.49, 0.728], [5.302, 0.785, 0.557], [0.576, 9.259, 6.611], [3.961, 7.634, 2.077], [1.99, 7.882, 0.658], [4.054, 4.925, 4.923], [8.02, 2.872, 3.665], [4.676, 8.114, 6.759], [5.894, 5.045, 0.118], [4.242, 7.502, 9.202], [7.416, 5.982, 4.335], [4.418, 2.009, 2.674], [6.932, 8.515, 5.75], [9.269, 7.559, 1.561], [0.707, 1.944, 0.371], [1.16, 7.703, 1.774], [8.193, 3.84, 4.885], [6.167, 7.45, 3.041], [4.156, 0.673, 7.947], [3.463, 4.509, 0.057], [1.446, 8.116, 8.936], [5.317, 0.391, 8.726], [6.984, 4.652, 1.013], [8.661, 6.805, 2.617], [2.836, 4.269, 3.167], [3.162, 7.82, 3.224], [3.698, 2.232, 5.064], [9.458, 5.632, 3.331], [1.024, 7.026, 5.942], [0.578, 0.441, 5.426], [8.692, 8.059, 0.335], [3.071, 1.487, 0.499]], "Si": [[1.949, 6.018, 7.246], [5.883, 8.738, 4.252], [3.63, 4.44, 7.664], [1.373, 6.377, 4.277], [6.025, 4.127, 7.975], [6.998, 6.209, 7.06], [2.316, 2.845, 6.29], [8.592, 4.755, 8.177], [9.481, 2.941, 5.974], [8.692, 7.554, 6.257], [7.413, 0.758, 5.941], [5.874, 6.943, 0.305], [7.607, 2.099, 8.485], [6.798, 0.252, 1.4]]}}, "structure_relaxed_by_dft": {"cubic_cell_side_angstrom": 9.529, "positions_angstrom": {"C": [[1.771, 7.689, 3.06], [1.957, 1.876, 7.851], [7.764, 0.378, 7.718], [4.17, 3.549, 3.036], [5.937, 1.862, 3.007], [1.403, 1.231, 2.448], [9.069, 9.042, 7.633], [6.833, 2.968, 2.91], [2.228, 0.975, 3.573], [3.571, 8.049, 4.65], [6.173, 8.08, 7.093], [1.755, 8.336, 6.506], [9.504, 4.678, 1.01], [0.069, 8.431, 8.858], [4.94, 5.928, 5.204], [9.134, 2.908, 7.782], [5.34, 7.237, 2.046], [7.189, 8.341, 0.133], [1.811, 0.358, 4.783], [3.491, 1.503, 3.723], [0.009, 1.363, 2.518], [6.4, 5.572, 5.339], [2.335, 7.905, 7.811], [1.951, 4.47, 2.091], [9.091, 1.774, 1.196], [1.814, 1.621, 1.112], [4.522, 3.5, 4.64], [2.767, 9.043, 5.569], [0.775, 2.279, 8.508], [8.245, 4.772, 0.495], [4.432, 7.306, 5.465], [6.38, 4.109, 2.179], [4.661, 4.624, 0.754], [0.577, 4.777, 2.267], [5.954, 1.787, 5.678], [8.489, 5.137, 4.281], [8.811, 1.733, 3.701], [7.844, 1.644, 0.704], [4.992, 4.254, 2.066], [3.372, 7.645, 0.819], [7.454, 6.86, 3.235], [2.73, 5.075, 4.301], [6.783, 4.119, 5.448], [9.03, 1.308, 5.094], [4.694, 1.228, 5.716], [6.606, 9.053, 8.294], [0.776, 5.312, 8.361], [3.772, 7.743, 7.968], [5.839, 3.156, 5.247], [3.066, 1.326, 8.588], [1.046, 4.764, 0.04], [4.247, 1.421, 1.221], [6.462, 0.554, 3.206], [4.076, 0.08, 6.495], [2.273, 4.474, 0.697], [5.289, 0.799, 0.545], [0.586, 9.272, 6.629], [3.966, 7.613, 2.096], [1.996, 7.895, 0.672], [4.037, 4.911, 4.948], [8.033, 2.873, 3.667], [4.672, 8.102, 6.776], [5.909, 5.045, 0.114], [4.25, 7.506, 9.218], [7.426, 5.976, 4.338], [4.415, 1.997, 2.667], [6.941, 8.451, 5.778], [9.271, 7.578, 1.579], [0.704, 1.988, 0.362], [1.159, 7.751, 1.79], [8.2, 3.832, 4.883], [6.186, 7.456, 3.05], [4.149, 0.678, 7.939], [3.472, 4.516, 0.024], [1.455, 8.123, 8.946], [5.311, 0.394, 8.721], [6.985, 4.67, 1.032], [8.679, 6.796, 2.627], [2.841, 4.289, 3.165], [3.161, 7.825, 3.239], [3.71, 2.197, 5.057], [9.468, 5.626, 3.316], [0.984, 7.023, 5.953], [0.587, 0.44, 5.433], [8.695, 8.08, 0.359], [3.062, 1.494, 0.494]], "Si": [[1.943, 6.027, 7.239], [5.906, 8.73, 4.263], [3.637, 4.456, 7.606], [1.367, 6.414, 4.282], [6.029, 4.13, 7.956], [6.912, 6.232, 7.075], [2.344, 2.811, 6.288], [8.587, 4.744, 8.19], [9.492, 2.932, 5.958], [8.696, 7.556, 6.329], [7.439, 0.726, 5.919], [5.886, 6.952, 0.333], [7.608, 2.095, 8.465], [6.802, 0.296, 1.39]]}}, "run_times": ["melt and quenches on learned NEPs in LAMMPS, and an anneal on PET-MAD-S 1.6, 6 runs (100 atoms): 5,514 to 5,701 s each on 4 vCPUs (AMD EPYC).", "r²SCAN+rVV10 relaxation in VASP, 4 runs (100 atoms): 278 to 450 s each on 16 vCPUs (AMD EPYC, Intel Xeon).", "r²SCAN response to a field in VASP, with no result: 3,180 s on 16 vCPUs (AMD EPYC).", "r²SCAN+rVV10 elastic constants in VASP, 4 runs (100 atoms): 402 to 985 s each on 16 vCPUs (AMD EPYC, Intel Xeon).", "HSE06 levels in VASP, 2 runs (100 atoms): 69 to 168 s each on 16 vCPUs (AMD EPYC, Intel Xeon).", "r²SCAN optical spectrum in VASP, 2 runs (100 atoms): 217 to 312 s each on 16 vCPUs (AMD EPYC).", "r²SCAN response to a field in VASP (100 atoms): 1,016 s on 16 vCPUs (Intel Xeon).", "r²SCAN+rVV10 force constants in VASP (100 atoms): 995 s on 16 vCPUs (AMD EPYC)."]}